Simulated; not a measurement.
{"formula": "ZrTiIr2Sb2", "space_group": "Pm", "property": "band gap under pressure", "method": {"name": "r²SCAN, from cells of slightly less and more volume with the shape and atoms relaxed, at 0 K", "program": "dft", "known_error": "In our tests of r²SCAN on nine mostly stiff crystals without moments, the gap's dE/d ln V was on average 1.0 eV from the measured one and its dE/dP 7 meV per GPa, though a soft crystal's error per GPa can be many times that."}, "notes": ["The slopes leave out spin–orbit coupling, which can change them.", "The remaining notes are on the crystal's structure and ground state.", "The gap in r²SCAN is typically 20 to 30% too narrow, by our tests.", "With spin–orbit coupling a gap in r²SCAN is usually too narrow, so it needn't be nearer the real one than the gap without."], "caution": "Some of these results are doubtful; see the notes after them.", "values": {"gap_slope_with_pressure_meV_per_GPa": 5.3, "gap_slope_with_log_volume_eV": -0.88, "least_direct_gap_slope_with_log_volume_eV": -0.87, "hydrostatic_bulk_modulus_GPa": 166}, "structure": {"cell": {"a": 8.819, "b": 4.411, "c": 13.226, "beta": 109.46}, "sites": [["Zr", "1a", 0, 0, 0], ["Zr", "1a", 0.2511, 0, 0.4985], ["Zr", "1a", 0.5016, 0, -0.0001], ["Zr", "1b", 0.1245, 0.5, 0.7482], ["Ti", "1a", 0.7476, 0, 0.4962], ["Ti", "1b", 0.3769, 0.5, 0.2499], ["Ti", "1b", 0.6246, 0.5, 0.7461], ["Ti", "1b", 0.8746, 0.5, 0.2501], ["Ir", "1a", 0.1871, 0, 0.8744], ["Ir", "1a", 0.441, 0, 0.3713], ["Ir", "1a", 0.6868, 0, 0.8693], ["Ir", "1a", 0.9323, 0, 0.3726], ["Ir", "1b", 0.0644, 0.5, 0.1301], ["Ir", "1b", 0.3196, 0.5, 0.6249], ["Ir", "1b", 0.5667, 0.5, 0.1292], ["Ir", "1b", 0.806, 0.5, 0.6193], ["Sb", "1a", 0.1257, 0, 0.2513], ["Sb", "1a", 0.3784, 0, 0.7487], ["Sb", "1a", 0.6266, 0, 0.2504], ["Sb", "1a", 0.8695, 0, 0.744], ["Sb", "1b", 0.2521, 0.5, 0.0035], ["Sb", "1b", 0.5017, 0.5, 0.4954], ["Sb", "1b", 0.7507, 0.5, 0.9987], ["Sb", "1b", 0.9957, 0.5, 0.4966]], "relaxed_in": "r²SCAN", "starting_structure": "a calculated one from the Open Quantum Materials Database"}, "ground_state": {"method": "r²SCAN", "program": "dft", "energy_above_hull_meV_per_atom": 12, "band_gap_eV": 1.21, "band_gap_with_spin_orbit_eV": 1.07, "magnetic_order": "none"}, "notes_on_the_results": {"notes": ["With 2% less and more volume (steps of 0.02 in ln V), and the shape and atoms relaxed, the pressure changes by +3.48 and −3.17 GPa, which is a bulk modulus of 166 GPa. Each 1% of volume changes a by 0.33%, b by 0.33% and c by 0.34%, and the angles too.", "The r²SCAN gap changes by +17 meV when squeezed and by −18 meV when stretched, so dE/d ln V is −0.88 eV and dE/dP is 5.3 meV per GPa.", "The least direct gap changes by +17 meV when squeezed and by −18 meV when stretched, so its dE/d ln V is −0.87 eV and its dE/dP is 5.2 meV per GPa.", "A slope of under 1 eV in the volume is within the method's error, so even its sign is unsure.", "The remaining notes are on the crystal's structure and ground state.", "The ground state's band edges weren't searched for again with spin–orbit coupling, so its gap with that may be too wide."]}, "run_times": {"this_property": ["r²SCAN relaxation in a fixed cell, 7 runs (24 atoms, 72 k-points): from 27 s (1 step) to 53 s (3 steps) on 16 vCPUs, summing to 5.4 min.", "r²SCAN single point with band energies, 3 runs (24 atoms, 18 k-points, bands at 30 k-points): 18 to 54 s each on 16 vCPUs, summing to 93 s.", "Together these used 1.9 vCPU-hours."]}}